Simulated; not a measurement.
{"material": "amorphous SiO₂/largely crystalline HfO₂ with an oxide layer of 75% Ho and 25% U", "family": "dipole layers between amorphous silica and largely crystalline hafnia", "design": {"dopant": "U", "codopant": "Ho", "share": 75}, "added_cations_1e14_per_cm2": {"Ho": 5.44, "U": 1.81}, "method": "Learned potentials made this structure. NEP89 quenched the two films, and PET-MAD relaxed them, and then, with every mass set to 25 u, melted the middle of the stack at 5000 K, held it at 3200 K for 4.5 ps, cooled it to 1400 K in 9 ps and then to 100 K, and relaxed it. r²SCAN in our DFT code at 500 eV (PAW, Γ point, dipole correction) then relaxed it for up to 12 steps, towards 0.12 eV/Å. Atoms tagged 0 stayed where the potentials put them, and those tagged 2 moved as one body. The undoped stacks' and crystalline oxides' values were calculated beforehand in our DFT code, with the same PAW files. A threshold shift is the vacuum step of a blank, which is the same stack with a layer of HfO₂, less this stack's. The learned potential is poor for open 4f shells, so it melted Y in place of Ho, and only the DFT relaxation tells the two apart. There Ho is trivalent, with its 4f electrons held in the core, so their levels are left out of the gap.", "check_against_measurements": "This method missed its check: for six elements, differences between mean shifts were 0.32 V off, where 0.25 was allowed and predicting no change gives 0.44. That supports a large change's direction, and not its size. The other quantities are unchecked. No measured shift was compared for Ho. No measured shift was compared for U.", "limits": "There is no silicon channel, gate metal or fixed charge, and the layer was put at the interface by hand. The potentials have no explicit long-range electrostatics. PET-MAD's energies favour large dipoles more than r²SCAN's do, so it probably exaggerates differences between layers. The slab's free faces can set its gap. The melt's height is fixed by an assumed volume for each oxide, which the added thickness mostly repeats.", "note": "This is one small glass. Its step scatters from glass to glass by 0.6 to 1.2 V, depending on the layer, so only the mean of many is a prediction. A state's shares are as our DFT code divides it among the atoms, and another division would give other shares.", "caution": "Some of these results are doubtful; see the notes after them.", "zero_of_the_shifts": "The blank only adds HfO₂ to HfO₂, which should shift nothing, yet its vacuum step lies 0.26 ± 0.05 V from that of the stack with no layer, for an unknown cause. So the zero of these shifts is unsure by about that much, and those from the blank were mostly more negative than the measured ones. This layer's mean shift is negative from the blank and positive from the stack with no layer, so the calculation doesn't show which way it moves a threshold.", "threshold_shift_of_all_cells_V": {"mean": -0.225, "standard_error": 0.073, "cells": 126, "mean_from_the_stack_with_no_layer": 0.042}, "r2SCAN": {"vacuum_step_hafnia_less_silica_eV": -2.253, "slab_gap_eV": 1.942, "highest_filled_state_shares": {"Si": 0.03, "O": 0.95, "Hf": 0.0, "Ho": 0.01, "U": 0.0}, "lowest_empty_state_shares": {"Si": 0.0, "O": 0.11, "Hf": 0.0, "Ho": 0.0, "U": 0.88}, "threshold_shift_V": 0.725, "largest_force_left_eV_per_angstrom": 0.255, "dopants": {"Ho": {"effective_coordination_number": 4.94, "oxygen_bond_angstrom": 2.235, "share_of_its_oxygens_on_Si": 0.2, "share_of_its_oxygens_on_Hf": 0.8}, "U": {"effective_coordination_number": 4.71, "oxygen_bond_angstrom": 2.043, "share_of_its_oxygens_on_Si": 0.27, "share_of_its_oxygens_on_Hf": 0.55}}, "Si_O_Si_bridges": 43, "oxygens_on_one_Si": 10, "O_O_bonds": 0}, "structure_from_the_learned_potentials": {"cell_angstrom": [10.5, 10.5, 30.0], "elements": "Si O O O O O O O O O Si O Si O O Si Si Si O O O O Si O O O O O Si O O Si O O O Si Si O O O O O O O O Si O Si O O Si Si Si O Si Si Si Si O O Si O O Si O O O Si O O Si O O O Hf Hf Hf O O Hf Hf O O O O Hf O O O Hf O O Hf O O O Hf O O Hf Hf Hf O Hf O O O O Hf O Hf O O O Hf Hf O O O O Hf O Hf O Hf O O O O Hf O O O O O O O Hf O O O O Hf Hf Ho Ho U O U O O Ho O O O Ho O O O Ho Ho O O O O O O", "tags": "10111111100010110000100100100100111111000100100010111111100011001100011121121111111122221112121212122121122122222111212221212212122211211121122211111111111111111111111", "positions_angstrom": [[7.614, 4.507, 12.945], [1.604, 3.578, 8.817], [6.476, 3.589, 13.898], [0.117, 2.928, 11.106], [8.085, 3.508, 11.737], [8.469, 9.614, 9.98], [6.593, 0.159, 12.97], [4.211, 6.308, 10.933], [5.365, 9.937, 10.836], [5.848, 6.997, 9.179], [1.526, 3.075, 7.284], [8.261, 9.441, 5.552], [8.094, 0.525, 13.604], [1.726, 1.472, 7.218], [9.717, 7.712, 11.759], [9.856, 8.979, 15.036], [8.939, 3.014, 6.198], [4.393, 4.19, 7.226], [9.164, 0.213, 7.675], [5.529, 4.785, 6.167], [3.985, 1.616, 10.121], [5.599, 0.946, 6.381], [9.341, 0.075, 6.058], [4.293, 0.419, 14.738], [7.541, 5.536, 7.737], [2.897, 3.779, 6.62], [5.097, 3.863, 11.08], [0.413, 10.182, 5.796], [8.28, 0.438, 8.996], [1.086, 7.878, 10.144], [4.138, 5.215, 8.458], [7.196, 8.347, 6.184], [0.534, 5.406, 10.475], [7.173, 8.386, 11.886], [8.84, 1.674, 9.873], [9.127, 2.351, 11.31], [2.152, 8.682, 9.298], [6.598, 5.605, 12.259], [1.435, 9.415, 8.036], [3.192, 10.084, 6.148], [8.231, 4.339, 5.495], [9.959, 9.956, 16.317], [5.116, 2.912, 7.921], [6.744, 0.899, 8.711], [8.34, 6.94, 9.928], [7.1, 5.345, 6.177], [7.702, 2.66, 7.222], [7.386, 6.855, 8.68], [2.804, 9.793, 10.284], [7.171, 6.848, 5.497], [1.166, 3.914, 10.368], [4.332, 6.538, 9.339], [3.904, 2.781, 11.245], [3.469, 9.085, 16.64], [4.204, 0.028, 9.918], [8.443, 8.25, 10.903], [5.899, 9.326, 12.237], [1.708, 10.411, 6.78], [7.702, 8.119, 7.714], [9.097, 1.572, 5.407], [5.047, 5.286, 11.888], [4.224, 5.195, 13.262], [4.488, 10.1, 8.377], [6.295, 1.896, 7.519], [9.168, 7.519, 15.447], [5.637, 1.825, 16.492], [5.653, 8.899, 6.202], [4.717, 10.113, 6.768], [10.487, 3.394, 6.709], [2.535, 3.642, 11.189], [0.563, 6.852, 11.276], [3.283, 7.628, 8.794], [4.757, 5.971, 24.593], [8.952, 6.412, 20.469], [7.503, 6.794, 16.45], [6.196, 9.474, 23.066], [3.926, 2.428, 17.534], [5.632, 6.555, 15.815], [7.515, 0.869, 18.443], [7.457, 0.803, 20.414], [4.167, 5.371, 15.176], [3.914, 3.438, 15.69], [9.021, 2.072, 20.696], [6.092, 6.098, 20.902], [2.315, 5.973, 24.542], [0.945, 2.473, 23.061], [10.007, 9.472, 24.593], [5.081, 0.724, 22.775], [7.466, 4.022, 19.48], [9.047, 4.313, 20.514], [0.489, 9.421, 21.062], [10.33, 7.723, 22.778], [5.175, 9.465, 17.556], [5.082, 7.722, 22.78], [0.747, 4.374, 15.819], [10.331, 4.224, 22.777], [0.257, 7.666, 20.117], [2.315, 2.473, 24.534], [6.027, 2.263, 20.94], [8.861, 4.221, 24.17], [6.198, 2.472, 23.071], [2.016, 4.185, 20.129], [10.007, 5.972, 24.593], [7.245, 7.729, 20.196], [8.478, 9.483, 20.051], [5.081, 4.221, 22.779], [2.357, 0.72, 22.579], [3.704, 5.349, 20.128], [0.946, 5.974, 23.067], [2.315, 9.476, 24.54], [3.609, 4.22, 24.167], [7.566, 2.475, 24.549], [7.609, 4.218, 22.586], [5.311, 8.163, 19.063], [5.417, 4.149, 20.071], [8.67, 9.682, 17.885], [7.609, 0.728, 22.586], [1.147, 2.543, 21.016], [7.608, 7.722, 22.585], [4.756, 9.472, 24.59], [3.609, 0.721, 24.165], [2.638, 6.537, 15.203], [6.195, 5.971, 23.069], [4.573, 0.618, 18.523], [3.61, 7.721, 24.168], [7.566, 9.476, 24.54], [6.093, 9.652, 20.995], [2.359, 4.224, 22.58], [4.12, 2.081, 12.694], [8.86, 7.722, 24.169], [10.009, 2.471, 24.59], [10.33, 0.722, 22.775], [10.308, 8.411, 18.359], [1.066, 5.878, 20.931], [4.756, 2.47, 24.593], [2.108, 0.378, 19.636], [9.4, 2.446, 16.628], [0.274, 0.82, 20.366], [7.566, 5.974, 24.542], [5.296, 3.843, 18.142], [10.496, 4.07, 19.185], [2.358, 7.722, 22.584], [0.946, 9.473, 23.065], [8.861, 0.722, 24.169], [1.563, 9.77, 17.78], [3.08, 8.572, 14.477], [0.609, 2.981, 17.162], [1.336, 6.582, 12.64], [5.357, 1.911, 14.382], [4.761, 8.652, 13.117], [7.812, 7.557, 18.311], [3.81, 7.397, 20.528], [7.57, 1.415, 14.824], [2.119, 1.468, 16.962], [2.308, 3.814, 18.086], [3.934, 0.851, 20.634], [2.131, 7.989, 19.403], [7.931, 4.985, 16.752], [8.84, 5.14, 13.734], [7.339, 3.003, 17.313], [0.279, 6.106, 14.439], [9.042, 1.24, 12.495], [0.848, 8.585, 14.586], [10.266, 0.675, 18.502], [8.882, 9.667, 13.95], [3.698, 2.857, 19.993], [6.97, 9.249, 16.713]]}, "structure_after_r2SCAN": {"cell_angstrom": [10.5, 10.5, 30.0], "elements": "Si O O O O O O O O O Si O Si O O Si Si Si O O O O Si O O O O O Si O O Si O O O Si Si O O O O O O O O Si O Si O O Si Si Si O Si Si Si Si O O Si O O Si O O O Si O O Si O O O Hf Hf Hf O O Hf Hf O O O O Hf O O O Hf O O Hf O O O Hf O O Hf Hf Hf O Hf O O O O Hf O Hf O O O Hf Hf O O O O Hf O Hf O Hf O O O O Hf O O O O O O O Hf O O O O Hf Hf Ho Ho U O U O O Ho O O O Ho O O O Ho Ho O O O O O O", "tags": "10111111100010110000100100100100111111000100100010111111100011001100011121121111111122221112121212122121122122222111212221212212122211211121122211111111111111111111111", "positions_angstrom": [[7.758, 4.614, 12.816], [1.604, 3.578, 8.817], [6.684, 3.737, 13.821], [0.214, 2.906, 11.057], [8.21, 3.595, 11.626], [8.467, 9.638, 10.013], [6.671, 0.224, 12.884], [4.226, 6.295, 10.916], [5.381, 9.82, 10.81], [5.848, 6.997, 9.179], [1.526, 3.075, 7.284], [8.261, 9.441, 5.552], [8.202, 0.548, 13.438], [1.726, 1.472, 7.218], [9.745, 7.706, 11.754], [9.936, 9.141, 15.002], [8.939, 3.014, 6.198], [4.393, 4.19, 7.226], [9.164, 0.213, 7.675], [5.529, 4.785, 6.167], [4.128, 1.58, 10.237], [5.599, 0.946, 6.381], [9.341, 0.075, 6.058], [4.823, 0.525, 15.322], [7.541, 5.536, 7.737], [2.897, 3.779, 6.62], [5.173, 3.861, 11.155], [0.413, 10.182, 5.796], [8.28, 0.438, 8.996], [1.113, 7.89, 10.16], [4.138, 5.215, 8.458], [7.196, 8.347, 6.184], [0.692, 5.407, 10.571], [7.215, 8.392, 11.942], [8.866, 1.723, 9.783], [9.206, 2.401, 11.194], [2.16, 8.701, 9.295], [6.71, 5.676, 12.127], [1.435, 9.415, 8.036], [3.192, 10.084, 6.148], [8.231, 4.339, 5.495], [9.985, 10.196, 16.23], [5.116, 2.912, 7.921], [6.744, 0.899, 8.711], [8.343, 6.955, 9.929], [7.1, 5.345, 6.177], [7.702, 2.66, 7.222], [7.386, 6.855, 8.68], [2.808, 9.825, 10.271], [7.171, 6.848, 5.497], [1.283, 3.903, 10.386], [4.333, 6.544, 9.321], [4.022, 2.742, 11.355], [3.398, 9.22, 16.589], [4.241, 0.003, 9.926], [8.461, 8.253, 10.916], [5.941, 9.353, 12.246], [1.708, 10.411, 6.78], [7.702, 8.119, 7.714], [9.097, 1.572, 5.407], [5.142, 5.334, 11.852], [4.381, 5.365, 13.266], [4.488, 10.1, 8.377], [6.295, 1.896, 7.519], [9.238, 7.695, 15.417], [5.99, 2.413, 16.456], [5.653, 8.899, 6.202], [4.717, 10.113, 6.768], [10.487, 3.394, 6.709], [2.63, 3.557, 11.228], [0.627, 6.881, 11.316], [3.291, 7.646, 8.797], [4.802, 6.317, 24.517], [8.99, 6.791, 20.403], [7.48, 7.208, 16.394], [6.241, 9.82, 22.991], [4.007, 2.696, 17.342], [5.605, 6.854, 15.786], [7.61, 1.2, 18.374], [7.53, 1.147, 20.346], [4.26, 5.526, 15.152], [4.007, 3.562, 15.54], [9.084, 2.387, 20.583], [6.089, 6.508, 20.824], [2.361, 6.319, 24.466], [0.991, 2.819, 22.985], [10.053, 9.819, 24.517], [5.126, 1.07, 22.699], [7.513, 4.466, 19.578], [9.205, 4.718, 20.483], [0.558, 9.783, 20.987], [10.375, 8.069, 22.703], [5.171, 9.84, 17.243], [5.128, 8.068, 22.704], [0.816, 4.476, 15.796], [10.377, 4.57, 22.701], [0.334, 8.015, 20.077], [2.361, 2.82, 24.459], [6.108, 2.578, 20.858], [8.907, 4.568, 24.094], [6.244, 2.819, 22.996], [2.102, 4.502, 20.058], [10.053, 6.319, 24.517], [7.298, 8.103, 20.105], [8.52, 9.841, 20.002], [5.127, 4.568, 22.703], [2.402, 1.067, 22.504], [3.72, 5.746, 20.023], [0.992, 6.32, 22.991], [2.361, 9.823, 24.464], [3.654, 4.567, 24.092], [7.612, 2.822, 24.473], [7.655, 4.565, 22.51], [5.368, 8.57, 18.852], [5.42, 4.516, 20.112], [8.689, 10.02, 17.8], [7.654, 1.074, 22.51], [1.134, 2.907, 20.944], [7.654, 8.069, 22.509], [4.802, 9.818, 24.515], [3.655, 1.067, 24.089], [2.665, 6.578, 15.22], [6.241, 6.318, 22.993], [4.632, 0.953, 18.339], [3.656, 8.067, 24.093], [7.611, 9.822, 24.464], [6.076, 9.97, 20.916], [2.404, 4.571, 22.505], [4.307, 2.092, 12.841], [8.906, 8.068, 24.093], [10.055, 2.818, 24.514], [10.375, 1.068, 22.699], [10.381, 8.841, 18.366], [1.0, 6.131, 20.852], [4.802, 2.816, 24.518], [2.204, 0.731, 19.564], [9.353, 2.86, 16.577], [0.361, 1.169, 20.276], [7.612, 6.32, 24.466], [5.269, 4.109, 18.208], [10.513, 4.356, 19.032], [2.404, 8.069, 22.509], [0.992, 9.819, 22.989], [8.907, 1.068, 24.094], [1.661, 10.043, 17.741], [3.08, 8.548, 14.494], [0.62, 3.096, 17.142], [1.385, 6.704, 12.712], [5.702, 2.04, 14.46], [4.81, 8.803, 13.218], [7.921, 7.946, 18.248], [3.981, 7.793, 20.37], [7.757, 1.466, 14.676], [2.185, 1.688, 16.82], [2.425, 3.904, 18.089], [4.055, 1.175, 20.536], [2.195, 8.298, 19.366], [7.92, 5.421, 16.771], [8.992, 5.255, 13.591], [7.469, 3.525, 17.546], [0.274, 6.202, 14.458], [9.124, 1.275, 12.352], [0.934, 8.74, 14.616], [10.418, 1.141, 18.357], [9.006, 9.723, 13.828], [3.743, 3.236, 20.311], [7.058, 9.504, 16.585]]}, "notes_on_the_results": {"known_limit": "Where our DFT code holds a lanthanide's 4f shell in the core, it uses pslibrary's PAW files with an added f projector. That projector was set by agreement with VASP, so a repeat in VASP isn't wholly independent. "}, "run_times": ["melt and quench of 2 cells with the learned potential PET-MAD, 64 runs (167 atoms): 2,405 to 5,706 s each on 4 vCPUs (AMD EPYC, Intel Xeon).", "r²SCAN relaxation in our DFT code, 128 runs (167 atoms): 357 to 2,439 s each on 16 vCPUs (AMD EPYC, Intel Xeon).", "HSE06 single point in our DFT code, 4 runs (167 atoms): 671 to 1,507 s each on 16 vCPUs (AMD EPYC, Intel Xeon)."]}